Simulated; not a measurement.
{"film": "amorphous Na₂Si₂O₅", "guest": "Rh", "charge": "+1", "method": "Plane-wave PAW DFT in our DFT code, at Γ, in fixed periodic cells with one added atom of the guest. Many starts were proposed by a learned potential, and r²SCAN found every structure here, with a cutoff of 330 eV, coarse grids and a held total spin. Energies are single points at those structures, with a free spin and the program's search for lower electronic states, in r²SCAN, r²SCAN+rVV10 and PBEsol at 570 eV, and in HSE06 and DD-PBE0 at 510 eV. (The cutoffs are smooth, and the program's warnings quote their upper ends, 10% higher.) Another method may prefer another site, spin or path than r²SCAN's. DD-PBE0 is PBE0 with 1/ε∞ of exact exchange, here 0.44. A full shell with a wide gap was tested for a magnetic state only in r²SCAN. There is no spin–orbit coupling, and no thermal or zero-point term. A cell's highest filled and lowest empty Kohn–Sham levels are given where they lie at the guest, shifted for its images, which can put them outside the gap.", "cells": "The film is modelled by 6 periodic cells, with no surface, which were chosen from 8 for a low energy, a wide gap and few dangling bonds. First the learned potential PET-MAD-S 1.6 quenched them from the melt at a median rate of about 70 K/ps, with springs to keep hot anions from pairing. r²SCAN, in an earlier build of our DFT code, then aged each by keeping whichever of over 100 local disturbances lowered it, and r²SCAN+rVV10 relaxed it to zero stress. This record uses 2 of them.", "check_against_measurements": "This film and charge haven't been checked. In the method's main check, which it missed, singly charged ions' barriers in SiO₂ and As₂Se₃ were about a quarter too low. Six looser comparisons were from 56% too low to 31% too high, and four disputed or doubtful measurements were missed by factors of 2 to 9.", "known_errors": "Cells' barriers scatter by a median 21% of their mean. A missed chain leaves a barrier too high, and a missed site too low. Searched twice as hard from another seed, 11 barriers under 2.8 eV moved by a mean of 7% (37% at worst). Higher ones are usually too high: 11 moved by a mean of 12% (39% at worst), mostly downwards. The RPA, at r²SCAN's structures, differed from 113 full shells' barriers by a mean of 4%, and VASP's r²SCAN from 14 barriers by 1%. In cells four times as large, 9 barriers at charge +1 moved by a mean of 1.4%, and 3 other saddles weren't found again. Real films have rarer and deeper traps, and other defects, than a few small cells do.", "film_alone": {"atoms_in_a_cell": {"Na": 24, "O": 60, "Si": 24}, "density_g_per_cm3": 2.49, "r²SCAN_permittivity_at_Γ_as_a_median_of_three_cells": {"static": 5.92, "optical": 2.27}, "gap_at_Γ_eV": {"r²SCAN": 4.28, "r²SCAN+rVV10": 4.16, "PBEsol": 3.69, "HSE06": 5.36, "DD-PBE0": 8.0}}, "definitions": "A cell's barrier is the highest top on the lowest chain of hops found that takes the guest from its lowest site to a site at least 10 Å away, and counts from the lowest site. The search, in r²SCAN, pulled the guest from the low sites in many directions, ran elastic bands between some of them, converged the saddles that mattered, and relaxed to both sides of each. The other methods were run only at the first site and r²SCAN's one or two highest tops, so they can miss their own highest. It's that atom's own barrier, with no field and no other defect. The charge is the whole cell's, and the barrier has no correction for its images. The film's strain energy is that of its atoms as they stand, with the guest taken away, over the untouched film. Its lasting change compares the last site with the first, each emptied and relaxed. Two of the film's atoms count as bonded up to 0.33 Å over their covalent radii's sum, unless both are Si, Ge, B or P and they share two or more N, O or C neighbours. A bond is listed as broken or made only if their distance also changes by over 0.5 Å, and a metal's contacts with metals, Si or Ge aren't listed.", "this_charge's_mean_energy_over_the_stablest_at_mid-gap_eV": {"r²SCAN": 0.0, "HSE06": 0.13}, "mean_barrier_eV": {"PBEsol": 2.43, "HSE06": 2.49, "DD-PBE0": 2.59}, "methods_spread_percent_of_r²SCAN's": 6, "methods_agree_on_the_cells'_order": false, "rates": {"about": "log₁₀ of the rate a second of such a move, from each method's mean barrier, with an assumed prefactor of 10¹³ a second, no field, and the film and the charge unchanged. An error of 0.2 eV is 1.5 powers of ten at 400 °C.", "100 °C": {"r²SCAN": -20.8, "r²SCAN+rVV10": -20.8, "PBEsol": -19.8, "HSE06": -20.6, "DD-PBE0": -22.0, "r²SCAN's_slowest_and_fastest_cells": [-21.3, -20.1]}, "400 °C": {"r²SCAN": -5.7, "r²SCAN+rVV10": -5.7, "PBEsol": -5.2, "HSE06": -5.6, "DD-PBE0": -6.4, "r²SCAN's_slowest_and_fastest_cells": [-6.0, -5.4]}}, "by_cell": {"cell 1": {"search": "8 paths that a learned potential proposed, 162 pulls (5 of them drawing together atoms of the film that had lost a bond) and 17 bands met 152 sites and 38 converged saddles, in 11,430 force calls, of which the last 3,959 gained little or nothing.", "barrier_eV": {"r²SCAN": 2.45, "r²SCAN+rVV10": 2.44, "PBEsol": 2.39, "HSE06": 2.44, "DD-PBE0": 2.62}, "r²SCAN": {"lowest_site": {"film's_bonds_changed": {"broken": {"Na–O": 7, "Si–O": 1}, "made": {"Na–O": 7, "Si–O": 1}}, "neighbours_Å": "O 2.01, O 2.06, O 2.19, O 2.20, Na 2.79, Na 3.28", "guest's_Bader_charge_e": 0.47, "cell's_moment_μB": 0, "highest_filled_level": {"over_the_film's_valence_edge_eV": 2.33, "share_on_the_guest": 0.82}, "film's_strain_energy_eV": 2.61, "atoms_within_3.6_Å_of_the_guest_xyz": "O -0.18 1.99 -0.24; O -2.06 0.00 -0.16; O -0.06 -2.17 0.35; O 2.17 0.36 -0.09; Na 1.37 1.55 1.88; Na 1.55 -2.08 -1.17; Si -2.73 0.46 1.22; Si 0.17 2.55 -1.71; Na -2.02 -2.19 -0.81; Si 2.63 1.82 -0.57; Na -0.16 -0.48 3.24; O -1.97 0.57 2.62; O -0.53 1.67 -2.97; O 1.81 2.33 -1.94; Si 0.06 -3.25 1.47"}, "highest_top": {"distance_from_the_lowest_site_Å": 2.0, "film's_bonds_changed_since_then": {"broken": {"Na–O": 11, "Si–O": 1}, "made": {"Na–O": 11, "Si–O": 1}}, "neighbours_Å": "O 2.06, O 2.10, O 2.35, O 2.50, Na 2.94", "guest's_Bader_charge_e": 0.59, "cell's_moment_μB": 0.0, "highest_filled_level": {"over_the_film's_valence_edge_eV": 1.16, "share_on_the_guest": 0.81}, "lowest_empty_level": {"over_the_film's_valence_edge_eV": 2.78, "share_on_the_guest": 0.72}, "film's_strain_energy_eV": 2.46, "atoms_within_3.6_Å_of_the_guest_xyz": "O 1.23 1.20 1.14; O 1.11 0.65 -1.65; O -1.30 -1.44 -1.34; O -0.16 -1.53 1.97; O -2.09 0.79 1.57; Si -0.13 1.59 -2.26; Na -0.03 0.48 2.89; Na -2.23 -1.53 1.14; Si 2.05 -0.72 -2.03; O -0.85 2.76 -1.37; Na 2.94 -0.17 1.23; Si -0.21 -2.66 -1.85; O -1.36 0.70 -2.90; Si -2.26 -0.53 -2.32; Si 1.18 2.80 1.32; O 3.00 -1.18 -0.87; O 0.97 -1.80 -2.66; O 0.39 -3.44 -0.67; O -0.44 3.24 1.32"}, "hops": [{"top_eV": 1.88, "neighbours_at_the_top_Å": "O 2.02, O 2.25, O 2.39, Na 2.87, Na 2.90, Na 2.93", "next_site_eV": 1.48, "neighbours_there_Å": "O 2.01, O 2.11, O 2.12, Si 2.42, O 2.43, Na 2.88", "guest_moves_Å": 1.9, "film's_largest_move_Å": 2.4, "lesser_sites_passed": 3}, {"top_eV": 2.45, "neighbours_at_the_top_Å": "O 2.06, O 2.10, O 2.35, O 2.50, Na 2.94", "next_site_eV": 0.78, "neighbours_there_Å": "O 2.10, O 2.10, O 2.12, O 2.34", "guest_moves_Å": 2.3, "film's_largest_move_Å": 3.1, "lesser_sites_passed": 1}, {"top_eV": 2.13, "neighbours_at_the_top_Å": "O 2.00, O 2.08, O 2.15, O 2.50, Na 2.78", "next_site_eV": 0.91, "neighbours_there_Å": "O 2.08, O 2.10, O 2.17, O 2.18, Na 2.76, Na 3.01", "guest_moves_Å": 3.8, "film's_largest_move_Å": 3.2, "lesser_sites_passed": 3}, {"top_eV": 2.21, "neighbours_at_the_top_Å": "O 2.02, O 2.12, O 2.20, Na 2.81, Na 2.86, Na 2.89", "next_site_eV": 0.63, "neighbours_there_Å": "O 2.01, O 2.11, O 2.24, O 2.41, Na 2.75, Na 2.78", "guest_moves_Å": 4.1, "film's_largest_move_Å": 2.5, "lesser_sites_passed": 2}, {"top_eV": 1.14, "neighbours_at_the_top_Å": "O 2.00, O 2.11, O 2.22, Na 2.67, Na 2.81, Na 2.84", "next_site_eV": 0.74, "neighbours_there_Å": "O 2.04, O 2.10, O 2.22, O 2.23, Na 2.65, Na 2.76, Na 2.83", "guest_moves_Å": 1.1, "film's_largest_move_Å": 1.0}, {"top_eV": 2.02, "neighbours_at_the_top_Å": "O 2.02, O 2.15, O 2.26, Na 2.70, Na 2.70, Na 3.29", "next_site_eV": 2.04, "neighbours_there_Å": "O 2.03, O 2.11, O 2.17, Na 2.78", "guest_moves_Å": 2.7, "film's_largest_move_Å": 1.0}], "film's_bonds_changed_at_the_end": {"broken": {"Na–O": 9}, "made": {"Na–O": 7}}, "lasting_change_in_the_film_eV": 0.0}}, "cell 2": {"search": "12 paths that a learned potential proposed, 227 pulls (4 of them drawing together atoms of the film that had lost a bond) and 11 bands met 247 sites and 48 converged saddles, in 16,950 force calls, of which the last 3,915 gained little or nothing.", "barrier_eV": {"r²SCAN+rVV10": 2.55, "PBEsol": 2.47, "HSE06": 2.53, "DD-PBE0": 2.57}, "r²SCAN": {"lowest_site": {"film's_bonds_changed": {"broken": {"Na–O": 13, "Si–O": 1}, "made": {"Na–O": 11, "Si–O": 1}}, "neighbours_Å": "O 2.06, O 2.10, O 2.11, O 2.23, Na 2.62", "guest's_Bader_charge_e": 0.46, "cell's_moment_μB": 0, "highest_filled_level": {"over_the_film's_valence_edge_eV": 2.18, "share_on_the_guest": 0.81}, "film's_strain_energy_eV": 2.51, "atoms_within_3.6_Å_of_the_guest_xyz": "O -1.88 0.67 -0.52; O 2.01 -0.61 0.14; O -0.29 -2.03 -0.47; O 0.40 2.18 0.23; Na 1.80 0.98 -1.62; Na 0.39 -2.27 1.84; Si -2.70 -0.39 -1.38; Na -2.01 2.27 0.92; Na 1.77 -2.09 -1.63; Na 0.38 1.56 2.76; Na -1.09 2.40 -1.98; Si -1.65 -2.91 -0.39; O -2.92 -1.85 -0.61; Si 3.18 -1.04 1.08"}, "highest_top": {"distance_from_the_lowest_site_Å": 6.5, "film's_bonds_changed_since_then": {"broken": {"Na–O": 11, "Si–O": 1}, "made": {"Na–O": 11, "Si–O": 1}}, "neighbours_Å": "O 1.99, O 2.15, O 2.39, O 2.58, Na 2.73, Na 2.80, Na 2.92, Na 3.14", "guest's_Bader_charge_e": 0.45, "cell's_moment_μB": 0.0, "guest's_Hirshfeld_moment_μB": 0.02, "highest_filled_level": {"over_the_film's_valence_edge_eV": 1.16, "share_on_the_guest": 0.76}, "lowest_empty_level": {"over_the_film's_valence_edge_eV": 2.72, "share_on_the_guest": 0.7}, "film's_strain_energy_eV": 2.44, "atoms_within_3.6_Å_of_the_guest_xyz": "O 1.30 -0.89 1.21; O -0.77 -1.97 -0.40; O 1.34 1.94 -0.41; Si -1.31 -1.25 -1.78; O -2.36 -0.12 -1.01; Na 1.73 -1.90 -0.93; Na -0.54 2.62 0.84; O -0.26 -0.59 -2.77; Na -0.11 1.62 -2.43; Na -2.49 0.53 1.84; Si 2.83 1.41 -0.22; Si 2.60 -0.40 1.96; O 3.11 0.11 -1.17; Na 0.32 -2.80 1.90; O -1.54 2.87 -1.06; O -0.84 1.69 2.88; O 3.11 1.05 1.36"}, "hops": [{"top_eV": 2.15, "neighbours_at_the_top_Å": "O 2.00, O 2.04, Na 2.71, Na 3.31", "next_site_eV": 1.46, "neighbours_there_Å": "O 2.01, O 2.06, O 2.16, Na 2.77", "guest_moves_Å": 2.1, "film's_largest_move_Å": 2.0, "lesser_sites_passed": 2}, {"top_eV": 1.87, "neighbours_at_the_top_Å": "O 2.05, O 2.22, O 2.26, O 2.51, Na 2.78", "next_site_eV": 0.93, "neighbours_there_Å": "O 2.06, O 2.14, O 2.17, O 2.25", "guest_moves_Å": 2.1, "film's_largest_move_Å": 2.4, "lesser_sites_passed": 2}, {"top_eV": 1.97, "neighbours_at_the_top_Å": "O 2.02, O 2.15, O 2.27, Na 2.96, Na 3.35", "next_site_eV": 1.4, "neighbours_there_Å": "O 2.06, O 2.11, O 2.19, Si 2.34, O 2.36, Na 2.84, Na 3.01", "guest_moves_Å": 1.5, "film's_largest_move_Å": 1.4, "lesser_sites_passed": 2}, {"top_eV": 2.02, "next_site_eV": 0.5, "neighbours_there_Å": "O 2.06, O 2.11, O 2.13, O 2.33, Na 2.73", "guest_moves_Å": 2.2, "film's_largest_move_Å": 2.0, "lesser_sites_passed": 2}, {"neighbours_at_the_top_Å": "O 1.99, O 2.15, O 2.39, O 2.58, Na 2.73, Na 2.80, Na 2.92, Na 3.14", "next_site_eV": 1.26, "neighbours_there_Å": "O 2.07, O 2.10, O 2.13, O 2.32, Si 2.42, Na 2.66, Na 2.79", "guest_moves_Å": 4.2, "film's_largest_move_Å": 2.4, "lesser_sites_passed": 3}, {"top_eV": 2.24, "neighbours_at_the_top_Å": "O 1.99, O 2.09, O 2.49, Na 2.57, Na 2.81, Na 3.08", "next_site_eV": 1.15, "neighbours_there_Å": "O 2.05, O 2.16, O 2.16, O 2.22, Si 2.34", "guest_moves_Å": 5.2, "film's_largest_move_Å": 1.9, "lesser_sites_passed": 4}], "film's_bonds_changed_at_the_end": {"broken": {"Na–O": 12, "Si–O": 1}, "made": {"Na–O": 15, "Si–O": 1}}, "lasting_change_in_the_film_eV": -0.19}}}, "run_times": ["further relaxations at one charge, in r²SCAN at the searches' cutoff, in our DFT code, 2 runs (109 atoms): 108 to 123 s each on one H100.", "a stretch of the search for hops, in r²SCAN at the searches' cutoff, in our DFT code, 4 runs (109 atoms): 355 to 1,029 s each on one H100.", "searches for saddles and their ends with a learned potential, and not DFT, 4 runs (109 atoms): 384 to 627 s each on one shared H100.", "saddles from proposed paths, in r²SCAN at the searches' cutoff, in our DFT code, 2 runs (109 atoms): 287 to 423 s each on one H100.", "single points in r²SCAN, with the search for lower states, in our DFT code, 8 runs (108 to 109 atoms): 81 to 1,338 s each on 8 vCPUs (AMD EPYC 9755).", "single points in r²SCAN, then r²SCAN+rVV10, then PBEsol, with the search for lower states, in our DFT code, 4 runs (109 atoms): 205 to 609 s each on 8 vCPUs (AMD EPYC 9755).", "single points in HSE06, then DD-PBE0, with the search for lower states, in our DFT code, 4 runs (109 atoms): 37 to 84 s each on one H100.", "relaxations of the film with the guest taken out, in r²SCAN at the searches' cutoff, in our DFT code, 2 runs (108 atoms): 500 to 584 s each on 4 vCPUs (AMD EPYC 9755)."]}